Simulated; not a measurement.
{"formula": "Ba4P2O", "space_group": "Cmce", "property": "core-level binding energy in X-ray photoemission", "of": {"line": "Ba 3d5/2"}, "method": {"name": "HSE06 without the valence electrons' spin–orbit coupling, with a core electron taken out of one atom in a supercell of 56 atoms, and the valence electrons relaxed (ΔSCF)", "program": "dft", "known_error": "In our tests without moments, this calculation in HSE06 put 15 measured lines of elements past Ti too low by 0.4 to 2.8 eV, and in our runs it put the 3d lines of Ba and Cs about 5 eV below estimates that add r²SCAN's shift to the metal's measured line, so only differences between one element's crystals should be set against measurements."}, "notes": ["The hole leaves the supercell charged. The DFT code adds 0.22 eV for its periodic images, with the electrons' permittivity of 6.6 to 7.6 that it gives in r²SCAN.", "Counted from the valence band's top, an energy tells as much of that top as of the atom's charge, and a spectrum that is counted from the Fermi level would lie higher.", "The sites of Ba are numbered as the structure lists them, and a value without a site is the mean over its atoms.", "The energies are the calculation's own, with no measured line to set their scale. In the supercell, the DFT code's search for a lower state of the electrons was off. Satellites, vibrations and surfaces are left out.", "The remaining notes are on the crystal's structure and ground state.", "The gap in r²SCAN+rVV10 is typically 20 to 30% too narrow, by our tests."], "structure": {"cell": {"a": 7.13, "b": 16.552, "c": 7.447}, "sites": [["Ba", "8e", 0.25, 0.0178, 0.25], ["Ba", "8f", 0, 0.1763, 0.9414], ["P", "8f", 0, 0.1351, 0.5214], ["O", "4a", 0, 0, 0]], "relaxed_in": "r²SCAN+rVV10", "starting_structure": "a calculated one from the Materials Project"}, "values": {"binding_energy_from_the_valence_band_top_eV": 775.25, "binding_energy_from_the_valence_band_top_by_site_eV": {"Ba1": 774.91, "Ba2": 775.59}, "counted_from": "the valence band's top"}, "ground_state": {"method": "r²SCAN+rVV10", "program": "dft", "energy_above_hull_meV_per_atom": 0, "magnetic_order": "none"}, "notes_on_the_results": {"notes": ["The same calculation in plain r²SCAN gives a mean of 778.35 eV. Part of that difference is the core's own, and alike in all of the element's crystals."]}, "run_times": {"this_property": ["HSE06 single point (14 atoms, 3×3×3 k-mesh): 20 s on 16 vCPUs (AMD EPYC).", "r²SCAN DFPT permittivity and Born charges with their ground state (14 atoms, 48 k-points, 6×6×6 k-mesh for the density and further k-points of its own for the field's response): 75 s on 16 vCPUs (AMD EPYC).", "pydefect, image-charge correction: 1 s on 4 vCPUs (Intel Xeon).", "HSE06 ΔSCF core-level binding energy from a ground state and a spin-polarised core-hole run, 2 runs (56 atoms, 4 k-points): 19 to 30 min each on 32 vCPUs (Intel Xeon).", "r²SCAN+rVV10 single point (14 atoms, 16 k-points): 14 s on 4 vCPUs (AMD EPYC).", "r²SCAN single point (14 atoms, 16 k-points): 16 s on 4 vCPUs (AMD EPYC).", "r²SCAN ΔSCF core-level binding energy from a ground state and a spin-polarised core-hole run, 2 runs (56 atoms, 4 k-points): 1.7 to 2.7 min each on 16 vCPUs (AMD EPYC).", "Together these used 27 vCPU-hours."]}}